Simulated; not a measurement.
{"formula": "Y2NiIr3Ga4", "space_group": "P-4m2", "property": "electric field gradients and quadrupole couplings", "method": {"name": "r²SCAN", "program": "our DFT code", "known_error": "These runs use's own PAW data, which differ from the ground state's."}, "notes": ["The gradients are for atoms at rest. Vzz is the tensor's principal value of largest size. A coupling is the size of eQVzz/h, for the isotope's tabulated quadrupole moment Q (Stone, IAEA, INDC(NDS)-0833, 2021). A site's number counts its element's sites in the structure's order.", "Spin–orbit coupling is left out, which can move the gradients at and beside Ir. In our tests it moved some heavy elements' by next to nothing, and Bi's in Bi₂Se₃ by over half."], "caution": "Some of these results are doubtful; see the notes after them.", "values": {"sites": {"Y": {"Vzz_1e21_V_per_m2": 4.24, "asymmetry": 0.32}, "Ni": {"Vzz_1e21_V_per_m2": 0.79, "asymmetry": 0.0, "isotope": "61Ni", "quadrupole_coupling_size_MHz": 3.1, "highest_NQR_line_MHz": 1.55}, "Ir1": {"Vzz_1e21_V_per_m2": 10.7, "asymmetry": 0.0, "Vzz_axis": "along c", "isotope": "191Ir", "quadrupole_coupling_size_MHz": 210, "highest_NQR_line_MHz": 105}, "Ir2": {"Vzz_1e21_V_per_m2": -13.1, "asymmetry": 0.01, "Vzz_axis": "along c (towards a neighbouring Ga)", "isotope": "191Ir", "quadrupole_coupling_size_MHz": 258, "highest_NQR_line_MHz": 129}, "Ga1": {"Vzz_1e21_V_per_m2": -3.09, "asymmetry": 0.0, "isotope": "69Ga", "quadrupole_coupling_size_MHz": 12.8, "highest_NQR_line_MHz": 6.38}, "Ga2": {"Vzz_1e21_V_per_m2": -2.77, "asymmetry": 0.0, "isotope": "69Ga", "quadrupole_coupling_size_MHz": 11.5, "highest_NQR_line_MHz": 5.73}, "Ga3": {"Vzz_1e21_V_per_m2": 5.55, "asymmetry": 0.46, "isotope": "69Ga", "quadrupole_coupling_size_MHz": 22.9, "highest_NQR_line_MHz": 11.9}}}, "structure": {"cell": {"a": 4.066, "c": 10.558}, "sites": [["Y", "2g", 0, 0.5, 0.2433], ["Ni", "1a", 0, 0, 0], ["Ir", "1b", 0.5, 0.5, 0], ["Ir", "2g", 0, 0.5, 0.6403], ["Ga", "1c", 0.5, 0.5, 0.5], ["Ga", "1d", 0, 0, 0.5], ["Ga", "2g", 0, 0.5, 0.8742]], "relaxed_in": "r²SCAN", "starting_structure": "a calculated one from the Alexandria database"}, "ground_state": {"method": "r²SCAN", "program": "our DFT code", "energy_above_hull_meV_per_atom": 28, "magnetic_order": "none"}, "notes_on_the_results": {"notes": ["By Löwdin's projections in our DFT code, Ir1's d orbitals hold 8.13 electrons, and dxy + dx²−y² − (dxz + dyz)/2 − dz² is −0.07, with z along the axis of Vzz; Ir2's d orbitals hold 8.21 electrons, and dxy + dx²−y² − (dxz + dyz)/2 − dz² is +0.06, with z along the axis of Vzz. These counts move charge from anions to cations, so they compare only between sites with like neighbours, and to about 0.03 electron. A positive imbalance makes Vzz more positive, but uneven p orbitals, which aren't counted, often outweigh it.", "The gradient at Ir1 and Ir2 is less sure than the known error says.", "The gradient at Ni is less sure than the known error says. In our repeats of gradients over 0.3 × 10²¹ V/m² that passed our other checks, our DFT code's and VASP's sizes differed by over a quarter at 17 of 48 sites of Ni, against 4% of the sites of most other elements.", "At Y, Ni, Ga1, Ga2 and Ga3, a coarser mesh of k-points may change the gradient by up to a quarter, or by 0.04 × 10²¹ V/m² where it is small."]}, "run_times": {"this_property": ["Our DFT code, r²SCAN single point with electric field gradients (10 atoms, 2,250 k-points): 3.7 min on 4 vCPUs (Intel Xeon).", "Our DFT code, r²SCAN single point with electric field gradients on a coarser k-mesh as a check (10 atoms, 1,024 k-points): 34 s on 4 vCPUs (Intel Xeon).", "Our DFT code, r²SCAN single point (10 atoms, 486 k-points): 50 s on 4 vCPUs (AMD EPYC).", "Together these used 20 vCPU-minutes."]}}